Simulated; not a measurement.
{"step": "SiBr3CH3* → SiBr3* + CH3*", "face": "tetragonal MoSi₂(110)", "about": "Part of a network of reactions for the thermal atomic layer deposition of MoSi2 on itself. The slab was cut from the crystal at rev-vdW-DF2's lattice (a = 3.215, c = 7.867 Å), and is 6.8 Å thick, with its lowest 50% of atoms held and Mo and Si outermost. In rev-vdW-DF2 its surface energy is 8% above that of the lowest face that was tried, (112), at chemical potentials midway between those of the film's equilibria with its two neighbouring solids. In rev-vdW-DF2's tests of this slab with Cl, CO and an adatom, a finer k-mesh than the energies' moved an energy of adsorption by up to 0.005 eV (0.2%), a wider cell (where the site was the same) by 0.007 eV (0.3%), and more held layers by 0.04 eV (2.1%), where the percentages are of those energies' mean size. The film is taken to be this form of the crystal, though it may grow in another, or be amorphous.", "method": "Plane-wave PAW DFT in our DFT code. rev-vdW-DF2 made the structures and vibrations, from starts that learned potentials proposed, and r²SCAN+rVV10, optB88-vdW and RPBE are single points on those structures. optB88-vdW is close kin to rev-vdW-DF2, so their agreement shows little, and RPBE has no dispersion, so it binds large fragments too weakly. A star marks what is adsorbed. Each fragment is alone in its cell on a clean face, where a film that grows is crowded and rough. Energies are electronic, with no zero-point energy unless they say so. The slab is Mo28Si56, with its lowest 42 atoms held, in a cell of 1.25 nm² by 25 Å, with a dipole correction. Its k-mesh is 2×2 shifted for structures and 3×3 for energies, which are extrapolated from a Gaussian smearing of 0.2 eV. Each energy had a search for lower electronic states. rev-vdW-DF2's also tested for a magnet, and the other methods have spin only where it found one. Wavenumbers are with the slab held still, so by the reduced mass the stretch of a bond to one of its atoms is too low, by up to about half where that atom is much the lighter. Reactants and products are each at their lowest found, and apart, from runs that aren't among those timed here. For a metal complex that any cycle doses, a whole silane, H2, O2, O3 and N2O, that is only among the forms in which it lands from the gas. Free molecules and solids were relaxed in rev-vdW-DF2 too, in cells and meshes of their own, and each method has one cutoff for them and the slab. Atoms count as bonded within 1.22 times the sum of their covalent radii plus 0.1 Å, and hollows of different stacking aren't told apart.", "search": "The learned potential PET-MAD began 18 scans and 40 guesses with the bonds half made, and refined the lowest, which it also tried at 24 other places. Another learned potential climbed from 32 copies of the lowest tops. DFT tried 1 of the lowest paths, and a lower one may exist. Moves between sites and conformers are taken to be faster than the step. One calculator jumped between all these structures, which is the likely cause of any warning on its trajectory's energy.", "known_errors": ["Against 15 barriers of small molecules on Ru, Rh, Ir and NiAl, derived from measurements (three are those of functionals that match molecular beams, one of them RPBE), the mean absolute error was 0.41 eV (46% of the mean size) in rev-vdW-DF2, 0.50 (55%) in r²SCAN+rVV10, 0.35 (39%) in optB88-vdW and 0.16 (18%) in RPBE. On average rev-vdW-DF2 put the 7 from the gas 0.56 eV (77%) too low, the 5 splittings on the surface 0.29 eV (31%) too low and the 3 recombinations 0.28 eV (22%) too high. In rev-vdW-DF2, 29 differences between them of over 0.2 eV (0.87 on average) were 58% off, and 86% had the right sign. So rev-vdW-DF2 missed our pass mark (0.2 eV and 25%, with differences under 50% off and 85% right in sign). RPBE met it. Trends between faces are barely tested. No measured case had a halogen, a precursor or a large ligand, or was on Mo or a silicide.", "A random 162 steps were searched again on PET-MAD alone, about three times as hard and from another seed. In rev-vdW-DF2 its top was over 0.1 eV lower (about 14% of a typical barrier) in 24, and that much higher in 11. Only 10 of the lower ones were converged saddles that lead to the products, and those were at most 0.5 eV lower.", "As a test of the program alone, VASP made r²SCAN+rVV10 single points on the same structures for 1099 steps of smaller fragments without spin. Its barriers differed from our DFT code's by a mean 0.004 eV (0.6% of their mean size), and by at most 0.03."], "outcome": "The top is a saddle that was converged on DFT's forces, with a negative curvature along its mode. DFT relaxations from its two sides gave the structures before and after it. Those could stop at 0.05 eV/Å, so either may be a shelf and no true minimum.", "top_above_the_reactants_eV": {"rev-vdW-DF2": 1.69, "r²SCAN+rVV10": 1.85, "optB88-vdW": 1.73, "RPBE": 1.69, "range": "0.16 eV, 9% of their mean size (0.16 eV without RPBE)"}, "top_above_the_free_molecule_eV": {"rev-vdW-DF2": -0.6, "r²SCAN+rVV10": -0.34, "optB88-vdW": -0.6, "RPBE": 0.96, "range": "1.56 eV, 250% of their mean size (0.26 eV without RPBE)", "signs": "differ, but only by RPBE's"}, "reaction_energy_eV": {"rev-vdW-DF2": 0.46, "r²SCAN+rVV10": 0.54, "optB88-vdW": 0.54, "RPBE": 0.49, "range": "0.08 eV, 16% of their mean size (0.08 eV without RPBE)", "signs": "agree"}, "rates": {"about": "By transition-state theory, at kT/h over the highest in free energy of the top and the two sides, with no tunnelling, diffusion or count of equivalent paths. Where two fragments meet, a constant is per site, and is to be multiplied by both coverages. The adsorbate's atoms vibrate harmonically on a rigid slab, with imaginary modes and those under 50 cm⁻¹ raised to that, which understates the entropy of what is loosely bound.", "°C": [200, 300, 400], "forward": {"rev-vdW-DF2_zero_point_change_to_the_top_eV": -0.09, "rev-vdW-DF2_prefactor_over_the_top_at_300_°C_per_s": "1.3e+13", "log10_rate_constant_per_s": {"rev-vdW-DF2": [-3.9, -0.9, 1.2], "r²SCAN+rVV10": [-5.6, -2.3, 0.1], "optB88-vdW": [-4.4, -1.3, 0.9], "RPBE": [-4.0, -0.9, 1.2], "range": [1.7, 1.4, 1.1], "range_without_RPBE": [1.7, 1.4, 1.1]}}, "backward": {"rev-vdW-DF2_zero_point_change_to_the_top_eV": -0.05, "rev-vdW-DF2_prefactor_over_the_top_at_300_°C_per_s": "1.8e+13", "log10_rate_constant_per_s": {"rev-vdW-DF2": [0.6, 2.8, 4.4], "r²SCAN+rVV10": [-0.2, 2.2, 3.9], "optB88-vdW": [1.0, 3.2, 4.7], "RPBE": [0.8, 3.1, 4.6], "range": [1.2, 1.0, 0.8], "range_without_RPBE": [1.2, 1.0, 0.8]}}, "from_the_gas": {"about": "Of an ideal gas that is trapped at every collision, and then either leaves or takes this step, on 15 sites a nm².", "collisions_per_site_and_s_at_10_Pa": [4800.0, 4400.0, 4000.0], "log10_chance_per_collision": {"rev-vdW-DF2": [0.0, 0.0, -0.1], "r²SCAN+rVV10": [-0.4, -0.8, -1.1], "optB88-vdW": [0.0, 0.0, -0.1], "RPBE": [-14.1, -12.2, -10.8], "range": [14.1, 12.2, 10.7], "range_without_RPBE": [0.4, 0.8, 1.0]}}}, "in_rev-vdW-DF2": {"apart": {"SiBr3CH3*": "Si to 1 Si; Br to 1 Mo (×3)", "SiBr3*": "Br to 1 Mo (×2); Si to 1 Mo and 1 Si", "CH3*": "C to 1 Mo and 1 Si; H to 1 Mo"}, "along_the_path": {"before": {"eV_against_the_top_on_the_structures_mesh": -0.85, "parting_C1–Si5_Å": 1.91, "bonded": "Si to 1 Si; Br to 1 Mo (×2)"}, "top": {"eV_against_the_top_on_the_structures_mesh": 0.0, "parting_C1–Si5_Å": 2.53, "bonded": "C to 1 Mo; Si to 1 Si; Br to 1 Mo (×2)"}, "after": {"eV_against_the_top_on_the_structures_mesh": -0.38, "parting_C1–Si5_Å": 3.52, "bonded": "C to 1 Mo; Si to 1 Si; Br to 1 Mo (×2)"}}, "at_the_top": {"bonds_to_the_slab_Å": {"C1–Mo(s)": [2.33], "Si5–Si(s)": [2.48], "Br7–Mo(s)": [2.69], "Br8–Mo(s)": [2.68]}, "own_bonds_Å": {"C1–H2": 1.1, "C1–H3": 1.12, "C1–H4": 1.1, "Si5–Br6": 2.3, "Si5–Br7": 2.49, "Si5–Br8": 2.5}, "bader_charge_e": -0.8, "bader_charges_e": {"C1": -0.44, "H2": 0.01, "H3": 0.01, "H4": 0.02, "Si5": 1.2, "Br6": -0.59, "Br7": -0.5, "Br8": -0.5}, "work_function_eV": {"clean": 4.45, "with_it": 4.91}, "d_band_centre_of_the_bonded_atoms_when_clean_eV": -0.11, "largest_move_of_a_slab_atom_Å": 0.11, "wavenumbers_cm-1": "410i 33 36 45 51 94 105 111 114 138 139 184 252 311 316 344 390 604 1107 1332 1375 2745 2957 3027", "structure_Å": "C1 0.00 0.00 2.33; H2 -0.31 -0.86 2.95; H3 1.06 -0.23 2.07; H4 0.08 0.90 2.96; Si5 -2.47 0.50 2.59; Br6 -2.14 0.45 4.87; Br7 -4.10 -1.39 2.63; Br8 -3.31 2.85 2.62; Mo(s) 0.11 0.00 0.01; Si(s) -2.51 0.50 0.11; Mo(s) -4.21 -1.50 -0.06; Mo(s) -3.34 3.00 -0.06"}}, "run_times": ["a search for a fragment's poses with the learned potential PET-MAD (92 atoms): 930 s on 16 vCPUs (Intel Xeon).", "a search for a step's saddles with the learned potential PET-MAD (92 atoms): 3,581 s on 16 vCPUs (Intel Xeon).", "rev-vdW-DF2 search for a saddle and its ends in our DFT code, with the learned potential PET-MAD choosing the steps (92 atoms): 451 s on 16 vCPUs (Intel Xeon).", "rev-vdW-DF2 relaxation of a slab in our DFT code (84 atoms): 23 s on 16 vCPUs (AMD EPYC).", "rev-vdW-DF2 single point on a slab in our DFT code, with a search for lower electronic states, 3 runs (84 to 92 atoms): 23 to 313 s each on 16 vCPUs (AMD EPYC, Intel Xeon).", "r²SCAN+rVV10 single point on a slab in our DFT code, with a search for lower electronic states, 2 runs (84 to 92 atoms): 89 to 188 s each on 16 vCPUs (AMD EPYC, Intel Xeon).", "optB88-vdW single point on a slab in our DFT code, with a search for lower electronic states, 2 runs (84 to 92 atoms): 34 to 165 s each on 16 vCPUs (AMD EPYC, Intel Xeon).", "RPBE single point on a slab in our DFT code, with a search for lower electronic states, 2 runs (84 to 92 atoms): 37 to 41 s each on 16 vCPUs (AMD EPYC).", "searches for saddles and their ends with a learned potential, and not DFT (92 atoms): 26 s on one shared H100.", "rev-vdW-DF2 force constants of an adsorbate by finite differences in our DFT code, 2 runs (92 atoms): 332 to 380 s each on 16 vCPUs (AMD EPYC, Intel Xeon)."]}